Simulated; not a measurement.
{"formula": "LaAg", "space_group": "Pm-3m", "property": "an error bar on a formation energy", "method": {"name": "BEEF-vdW's ensemble, starting from the crystal as relaxed in r²SCAN", "program": "VASP 6.6.1", "settings": {"compare": "elements"}, "run_in": "BEEF-vdW", "as_run": ["Energies in BEEF-vdW, by VASP. Each spread is one standard deviation over its ensemble of functionals, with the structures and densities held.", "The crystal was relaxed again in BEEF-vdW, without spin, as its ground state had no moments, and its volume grew by 3.7%."], "by_quantity": ["formation energy: BEEF-vdW, with its ensemble's spread"], "in_general": "The crystal, its elements and competing phases are relaxed in BEEF-vdW, a trained functional with an ensemble of variants (Wellendorff et al., 2012). Of our 124 nonmagnetic compounds, 65% had a measured enthalpy within one spread. BEEF-vdW's formation enthalpies were 0.18 eV per atom too shallow for insulators, 0.12 for carbides, nitrides and borides, and about right for intermetallics. The spread misses errors that all variants share, as in NiO. VASP gives the energies, their parts, forces and stresses, and ASE makes the ensemble's members from the parts. Our own scripts step the structures to their minima, take differences between phases, and work out the members' spread and shares."}, "notes": ["Energies in BEEF-vdW, by VASP. Each spread is one standard deviation over its ensemble of functionals, with the structures and densities held.", "It wasn't set against any competing phase."], "structure": {"cell": {"a": 3.816}, "sites": [["La", "1a", 0, 0, 0], ["Ag", "1b", 0.5, 0.5, 0.5]], "relaxed_in": "r²SCAN", "starting_structure": "a calculated one from the Materials Project"}, "values": {"formation_energy_in_BEEF-vdW_in_eV_per_atom": -0.273, "spread_of_the_formation_energy_over_BEEF-vdW's_ensemble_in_eV_per_atom": 0.079}, "notes_on_the_results": {"notes": ["The crystal was relaxed again in BEEF-vdW, without spin, as its ground state had no moments, and its volume grew by 3.7%.", "Formation energy: −0.273 eV per atom, with a spread of 0.079, from double hcp La (space group P6_3/mmc) and fcc Ag (space group Fm-3m)."], "on_the_method": {"uncertainty_of_the_calculation": {"formation energy": "0.08 eV per atom"}}}, "run_times": {"this_calculation": ["VASP, BEEF-vdW single point (2 atoms, 5×5×5 k-mesh, light settings): 13 s on 16 vCPUs (Intel Xeon).", "The learned potential PET-OMat, finite-difference Hessian to precondition DFT's relaxation, 2 runs (2 atoms): 8 to 10 s each on 4 vCPUs (Intel Xeon).", "VASP, BEEF-vdW relaxation, 2 runs (2 atoms, 3 steps): 55 s (864 k-points) and 75 s (2,048 k-points) on 16 vCPUs (Intel Xeon).", "VASP, BEEF-vdW single point with its error ensemble, 3 runs: from 16 s (1 atom, 18×18×18 k-mesh) to 2.0 min (4 atoms, 980 k-points) on 16 vCPUs, summing to 2.8 min.", "Together these used 84 vCPU-minutes."]}}